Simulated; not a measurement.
{"formula": "BaNiCuSi", "space_group": "P-3m1", "property": "relaxed structure and formation energy", "method": {"name": "r²SCAN", "program": "dft", "known_error": "On alloys and other crystals with few anions or none in our tests, it missed measured formation enthalpies by 0.05 eV per atom and volumes by 1.5% on average. Its competing phases and elements may have used any of our builds. Put on one zero, their energies agreed within 0.13 meV per atom in nine of ten, but about one magnetic run in fifty ended in another state."}, "notes": ["A learned potential took the relaxation's first steps, and DFT finished it. No distortion of lower symmetry was looked for, except any that an order of spins or orbitals brings, so the crystal may be unstable against one.", "The hull is built from a list of measured and predicted phases of these elements, in the same method. Most of those were relaxed by a learned potential and then loosely by DFT, which in a few left the potential's cell as it was.", "In our tests the cohesive energies of 22 transition metals missed by 0.4 eV per atom on average, and a compound carries its elements' errors in proportion.", "The states at the Fermi level are averaged over about 0.1 eV.", "A label such as Si1 counts that element's sites, in the structure's order.", "The formation energy is relative to bcc Ba, ferromagnetic fcc Ni, fcc Cu and diamond Si.", "Our list of phases has no other structure of this formula, so none was compared."], "structure": {"cell": {"a": 4.097, "c": 11.258}, "sites": [["Ba", "2d", "1/3", "2/3", 0.2424], ["Ni", "2d", "1/3", "2/3", 0.9692], ["Cu", "2d", "1/3", "2/3", 0.5283], ["Si", "1a", 0, 0, 0], ["Si", "1b", 0, 0, 0.5]], "relaxed_in": "r²SCAN", "before_relaxation": {"source": "a calculated one from the Open Quantum Materials Database", "space_group": "P-3m1", "cell": {"a": 4.121, "c": 11.2}, "sites": [["Ba", "2d", "1/3", "2/3", 0.2436], ["Ni", "2d", "1/3", "2/3", 0.969], ["Cu", "2d", "1/3", "2/3", 0.5325], ["Si", "1a", 0, 0, 0], ["Si", "1b", 0, 0, 0.5]]}}, "values": {"formation_energy_eV_per_atom": -0.367, "energy_above_hull_meV_per_atom": 36, "cohesive_energy_eV_per_atom": 4.18, "band_gap_eV": 0.0, "states_at_fermi_level_per_eV_per_atom": 0.39, "unenhanced_sommerfeld_coefficient_mJ_per_K2_per_mol_of_atoms": 0.92, "density_g_per_cm3": 5.84, "volume_Å3_per_atom": 20.46, "magnetic_order": "none", "dimensions_of_bonding": 3, "is_polar": false, "nearest_neighbours_Å": {"Cu–Si": 2.39, "Ni–Si": 2.39, "Ba–Ni": 3.08}, "neighbours": {"Ba": "4 Ni (1 at 3.08 and 3 at 3.36 Å), 4 Cu (1 at 3.22 and 3 at 3.50 Å) and 6 Si (3 at 3.61 and 3 at 3.74 Å)", "Ni": "3 Si at 2.39 Å, 3 Ni at 2.47 Å and 4 Ba (1 at 3.08 and 3 at 3.36 Å)", "Cu": "3 Si at 2.39 Å, 3 Cu at 2.45 Å and 4 Ba (1 at 3.22 and 3 at 3.50 Å)", "Si1": "6 Ni at 2.39 Å and 6 Ba at 3.61 Å", "Si2": "6 Cu at 2.39 Å and 6 Ba at 3.74 Å"}, "lowest_mixture_of_other_formulas": [{"formula": "BaNiSi", "space_group": "C2/m", "share_of_atoms": 0.75, "formation_energy_eV_per_atom": -0.538, "structure_is_from": "our own calculations"}, {"formula": "Cu", "share_of_atoms": 0.25}], "energy_above_that_mixture_meV_per_atom": 36}, "notes_on_the_results": {"notes": ["No lower state came from starting with parallel or opposed spins."]}, "run_times": {"relaxation_and_ground_state": ["The learned potential PET-OMat, first guess at the structure, which DFT may not use (8 atoms): 12 s on 4 vCPUs (Intel Xeon).", "r²SCAN single point, 8 runs (8 atoms): from 8 s (243 k-points, light settings) to 17 s (576 k-points) on 4 vCPUs, summing to 1.7 min.", "r²SCAN single point, 3 runs (16 atoms, 144 k-points, spin-polarised, light settings): 10 to 18 s each on 16 vCPUs (AMD EPYC), summing to 39 s.", "r²SCAN relaxation (8 atoms, 243 k-points, 5 steps): 21 s on 4 vCPUs (Intel Xeon).", "r²SCAN single point with band energies (8 atoms, 400 k-points, bands at 172 k-points): 8 s on 16 vCPUs (AMD EPYC).", "Together these used 22 vCPU-minutes."]}}